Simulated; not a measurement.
{"subject": "A step of wet etching: the Ge–Ge bond of Ge(GeH₃)₂(OH)–GeH₃, attacked in water by water, with 3 further water molecules", "context": "The cluster is a free molecule that stands for one site of germanium, with no lattice to hold it. The etchant is met in rinses and every aqueous bath. Clusters and etchants are crossed systematically, so this needn't be a workable etch, and one step's rate isn't a film's etch rate.", "cluster_smiles": "[OH][Ge:1]([GeH3])([GeH3])[GeH3:2]", "etchant_smiles": "[OH2:3]", "numbered_atoms": "1 is the centre, 2 leaves it, and 3 or an atom like it attacks. Protons on N, O, S and halogens are free to move, so the names are of the starting forms.", "total_charge": 0, "method": {"search": "A learned potential (OrbMol-v2), with a correction for the solvent that we fitted to DFT, searched at random for the complexes, intermediates and saddles, with protons passing directly or by way of the other molecules. It kept only paths on which the named etchant breaks the named bond, though a water may bind the centre too, and which leave the cluster's other bonds whole. So an attack by another of the molecules, on another bond or on a capping group may be faster. Most of that search ran on a quicker network that we taught to copy the potential, which then refined the lowest. All structures are closed shells, so no path by way of radicals, or of the solid's own electrons and holes, was searched.", "structures_and_vibrations": "B3LYP-D4 in PySCF, in a C-PCM continuum of water with SMD's radii (but at least 2 Å for metals), then converged the lowest candidates, followed each saddle downhill to both its ends by relaxations in short steps, and gave the vibrations, by differences of its forces. Its basis is def2-SVP on H to F, and def2-TZVP on heavier atoms without the main groups' f functions, with diffuse functions on N, chalcogens and halogens. Every structure, vibration and energy here is from DFT or beyond. ", "energies": "Final energies are single points by PySCF, in the def2-TZVPD basis with density fitting, in SMD's continuum of water at 25 °C, with SMD18's radii for Br and I and at least 2 Å for each metal. Elements past Kr have def2's scalar-relativistic core potentials, and there is no other relativity, no spin–orbit coupling and no counterpoise correction. The second continuum is C-PCM, with 1.2 times the van der Waals radii (1.32 Å for H, and at least 2.4 Å for metals) and no surface tensions. The values in a vacuum are on the same structures. There most ions with two or more negative charges don't bind their last electrons, which only the basis holds in. CCSD(T) is a composite estimate of its basis limit in a vacuum, with ωB97M-V's solvation energy added: Hartree–Fock in quadruple zeta, MP2's correlation extrapolated from triple and quadruple zeta (both by PySCF), and Psi4's DLPNO-CCSD(T) less its local MP2 in triple zeta, with its normal cut-offs, but for a tight one on pairs and looser ones on triples. The bases are jun-cc-pV(n+d)Z for H, B to F and Al to Cl, cc-pwCVnZ for the d block, and aug-cc-pwCVnZ less its highest diffuse shell for the heavier p block, with core potentials from Cu on. The d block's outer cores and the heavier p block's d shells are correlated, and other cores are frozen. On 14 small reactions of ours, the local approximation was 0.014 eV (0.6% of their mean size) from canonical CCSD(T) on average, and at most 0.04 eV (3%), and bound every complex a little too weakly.", "charges_and_bond_orders": "Charges, Wiberg's bond orders (both in intrinsic atomic orbitals) and frontier levels are ωB97M-V's in SMD. Atoms are numbered by their lines in that point's own structure, and angles are in degrees.", "free_energies": "A free energy adds to each method's energy the zero-point and thermal terms of a rigid rotor and harmonic oscillator, with Grimme's free-rotor entropy for soft modes, at 1 mol/L. Each state is the lowest arrangement that was found for it, with no symmetry number or entropy of conformers, so values are for one bond. Changes of conformer and of hydrogen bonds, the moves of protons away from an intermediate's centre or within the reactants' and products' complexes, and a metal's uptake of water are all taken to be fast.", "barriers_and_rates": "The barrier is the largest rise in free energy along the path, from the separate reactants, their complex, or any intermediate that is reached before that rise's top. B3LYP-D4, with estimated thermal terms, judges which minima off the path are so reached. But where such a minimum seemed deep enough to raise the barrier, and its way in lay within about 30 kJ/mol of that top, ωB97M-V at 25 °C settles it for all methods. Every method's barrier is along the path that is lowest by ωB97M-V, which needn't be its own lowest. Rates are Eyring's, with no tunnelling or recrossing. The continuum is that of pure water at 25 °C at every temperature, which is a rough stand-in for a hot or concentrated bath, and its own entropy is counted in the energy. Bringing molecules together costs a gas's entropy here, so a barrier from the separate reactants probably grows too fast with temperature, by roughly 15 kJ/mol in 100 K, and these rates give no reliable activation energy."}, "known_errors": "These calculations missed their check against measurements, in every method. On 31 measured rates of molecules in water, ωB97M-V's barriers are 13 kJ/mol (17%) off on average, which is over a hundredfold in rate. It orders 49 of 53 clearly different pairs of molecules' rates rightly, but its differences are about as far off as the measured ones are large. Against 19 etch rates of Si, Ge and their compounds, each taken as one site's barrier, it's 27 kJ/mol (30%) off, and orders only 16 of 21 clear pairs rightly, so it doesn't predict selectivities. Its 22 activation energies are 30 kJ/mol (51%) too low on average. No molecule tested an oxidation, fluoride's attack on Si, or any bond of Si or Ge but Si–O, and nothing tested HfO₂, ZrO₂, a low-k film or any III–V compound but AlN. For bonds of Ge, ωB97M-V rightly makes SiGe slower than Si in TMAH, but with a barrier 40 kJ/mol (46%) too high. That of Ge in H₂O₂ is 57 (83%) too high, which wrongly makes it slower than Si there, though it really etches far faster. In our own tests, three new searches in place of the one, with an earlier and less thorough way of following them up, moved 102 barriers by 4 kJ/mol (6%) on average, 13 of them by over 10, and by at most 26. Converging and vibrating the structures again in a triple-zeta basis on every atom moved 21 smaller cases' barriers by 1.2 kJ/mol (1.4%) on average, and by at most 4. The forces leave out the grid's response. Adding it, on a finer grid, moved 34 structures' free energies by 0.3 kJ/mol on average (0.4% of a typical barrier), and by at most 3.", "separate_reactants": {"about": "The zero of every level is the cluster alone at 1 mol/L, and the etchant together with its waters at 13.8 mol/L, which is pure water's 55.3 shared among such clusters, each in the continuum.", "cluster": {"centre": "Ge2", "centre's_charge": 0.46, "centre's_neighbours": [{"atoms": "Ge2–Ge5", "group": "GeH₃, which leaves", "length_ang": 2.448, "bond_order": 0.95, "charge": 0.26}, {"atoms": "Ge2–O1", "group": "OH", "length_ang": 1.853, "bond_order": 0.73, "charge": -0.89, "hydrogen_bonds_accepted": 0, "angle_from_the_leaving_atom": 108}, {"atoms": "Ge2–Ge3", "group": "GeH₃", "length_ang": 2.44, "bond_order": 0.97, "charge": 0.28, "angle_from_the_leaving_atom": 113}, {"atoms": "Ge2–Ge4", "group": "GeH₃", "length_ang": 2.448, "bond_order": 0.95, "charge": 0.26, "angle_from_the_leaving_atom": 112}], "highest_filled_eV": -8.948, "lowest_empty_eV": 0.971}, "etchant_with_its_waters": {"molecules": "4 H₂O", "highest_filled_eV": -11.552}}, "mechanism": "direct: no adduct of the new group was found to lie on the path", "lowest_path_found": [{"point": "the reactants' complex", "molecules": "Ge₄H₁₀O + 4 H₂O", "free_energy_at_25_C_kJ_per_mol": {"ωB97M-V": 14.1, "PBE0-D3(BJ)": 9.3, "r²SCAN-D4": 10.7, "LC-ωPBE-D3(BJ)": 12.1, "ωB97M-V in C-PCM": 18.3}, "energy_without_thermal_terms_by_ωB97M-V_kJ_per_mol": -36.3, "centre": "Ge2", "centre's_charge": 0.44, "centre's_neighbours": [{"atoms": "Ge2–Ge5", "group": "GeH₃, which leaves", "length_ang": 2.449, "bond_order": 0.95, "charge": 0.25}, {"atoms": "Ge2–O1", "group": "OH", "length_ang": 1.85, "bond_order": 0.72, "charge": -0.85, "hydrogen_bonds_accepted": 1, "angle_from_the_leaving_atom": 108}, {"atoms": "Ge2–Ge3", "group": "GeH₃", "length_ang": 2.445, "bond_order": 0.96, "charge": 0.27, "angle_from_the_leaving_atom": 111}, {"atoms": "Ge2–Ge4", "group": "GeH₃", "length_ang": 2.438, "bond_order": 0.97, "charge": 0.28, "angle_from_the_leaving_atom": 113}]}, {"point": "held point 1", "what": "No lower saddle was found for this part, in which Ge2–O7 forms and Ge2–Ge5 breaks. In its place this is the structure relaxed with Ge2–Ge5 held apart, from which DFT falls to the bonded side when it's let go.", "force_left_on_that_bond_eV_per_ang": 0.08, "free_energy_at_25_C_kJ_per_mol": {"ωB97M-V": 142.4, "PBE0-D3(BJ)": 145.5, "r²SCAN-D4": 141.9, "LC-ωPBE-D3(BJ)": 160.1, "ωB97M-V in C-PCM": 156.5}, "energy_without_thermal_terms_by_ωB97M-V_kJ_per_mol": 97.8, "centre": "Ge2", "centre's_charge": 0.86, "centre's_neighbours": [{"atoms": "Ge2–Ge5", "group": "GeH₃, which leaves", "length_ang": 3.997, "bond_order": 0.04, "charge": -0.41}, {"atoms": "Ge2–O1", "group": "OH", "length_ang": 1.832, "bond_order": 0.75, "charge": -0.83, "hydrogen_bonds_accepted": 1, "angle_from_the_leaving_atom": 176}, {"atoms": "Ge2–Ge3", "group": "GeH₃", "length_ang": 2.446, "bond_order": 0.94, "charge": 0.31, "angle_from_the_leaving_atom": 69}, {"atoms": "Ge2–Ge4", "group": "GeH₃", "length_ang": 2.446, "bond_order": 0.94, "charge": 0.3, "angle_from_the_leaving_atom": 75}, {"atoms": "Ge2–O7", "group": "OH₂", "length_ang": 1.925, "bond_order": 0.56, "charge": -0.69, "hydrogen_bonds_accepted": 0, "angle_from_the_leaving_atom": 87}], "other_imaginary_modes_counted_as_real_per_cm": ["14i"]}, {"point": "intermediate 1", "what": "an intermediate with the bond broken and a new group on the centre", "molecules": "Ge₃H₉O₂⁺ + GeH₃⁻ + 3 H₂O", "free_energy_at_25_C_kJ_per_mol": {"ωB97M-V": 129.5, "PBE0-D3(BJ)": 126.8, "r²SCAN-D4": 121.2, "LC-ωPBE-D3(BJ)": 142.1, "ωB97M-V in C-PCM": 138.6}, "energy_without_thermal_terms_by_ωB97M-V_kJ_per_mol": 88.9, "centre": "Ge2", "centre's_charge": 0.86, "centre's_neighbours": [{"atoms": "Ge2–Ge5", "group": "GeH₃, which leaves", "length_ang": 4.24, "bond_order": 0, "charge": -0.3}, {"atoms": "Ge2–O1", "group": "OH", "length_ang": 1.812, "bond_order": 0.79, "charge": -0.84, "hydrogen_bonds_accepted": 1, "angle_from_the_leaving_atom": 89}, {"atoms": "Ge2–Ge3", "group": "GeH₃", "length_ang": 2.44, "bond_order": 0.95, "charge": 0.31, "angle_from_the_leaving_atom": 147}, {"atoms": "Ge2–Ge4", "group": "GeH₃", "length_ang": 2.448, "bond_order": 0.94, "charge": 0.3, "angle_from_the_leaving_atom": 70}, {"atoms": "Ge2–O9", "group": "OH₂", "length_ang": 1.92, "bond_order": 0.57, "charge": -0.69, "hydrogen_bonds_accepted": 0, "angle_from_the_leaving_atom": 45}]}, {"point": "saddle 1", "what": "Between the two ends of its descents, H26 moves from O9 to Ge5.", "unstable_mode_per_cm": "664i", "that_mode_mostly_changes": ["Ge5–H26", "O9–H26"], "free_energy_at_25_C_kJ_per_mol": {"ωB97M-V": 122.7, "PBE0-D3(BJ)": 117.9, "r²SCAN-D4": 109.8, "LC-ωPBE-D3(BJ)": 131.3, "ωB97M-V in C-PCM": 128.5}, "energy_without_thermal_terms_by_ωB97M-V_kJ_per_mol": 91.2, "note": "By ωB97M-V, with the thermal terms, it lies under a neighbouring minimum, and so is no barrier from that side.", "centre": "Ge2", "centre's_charge": 0.87, "centre's_neighbours": [{"atoms": "Ge2–Ge5", "group": "GeH₃, which leaves", "length_ang": 4.228, "bond_order": 0, "charge": -0.19}, {"atoms": "Ge2–O1", "group": "OH", "length_ang": 1.816, "bond_order": 0.78, "charge": -0.84, "hydrogen_bonds_accepted": 1, "angle_from_the_leaving_atom": 89}, {"atoms": "Ge2–Ge3", "group": "GeH₃", "length_ang": 2.44, "bond_order": 0.95, "charge": 0.3, "angle_from_the_leaving_atom": 147}, {"atoms": "Ge2–Ge4", "group": "GeH₃", "length_ang": 2.446, "bond_order": 0.94, "charge": 0.29, "angle_from_the_leaving_atom": 73}, {"atoms": "Ge2–O9", "group": "OH₂", "length_ang": 1.894, "bond_order": 0.61, "charge": -0.72, "hydrogen_bonds_accepted": 0, "angle_from_the_leaving_atom": 42}], "other_changing_bonds": [{"atoms": "Ge5–H26", "length_ang": 1.941, "bond_order": 0.43}, {"atoms": "O9–H26", "length_ang": 1.157, "bond_order": 0.47}]}, {"point": "the products' complex", "molecules": "Ge₃H₈O₂ + GeH₄ + 3 H₂O", "free_energy_at_25_C_kJ_per_mol": {"ωB97M-V": 14.4, "PBE0-D3(BJ)": 26.8, "r²SCAN-D4": 18.3, "LC-ωPBE-D3(BJ)": 15.3, "ωB97M-V in C-PCM": 22.5}, "energy_without_thermal_terms_by_ωB97M-V_kJ_per_mol": -25.7, "centre": "Ge2", "centre's_charge": 0.91, "centre's_neighbours": [{"atoms": "Ge2–Ge5", "group": "GeH₄, which leaves", "length_ang": 4.096, "bond_order": 0, "charge": 0.39}, {"atoms": "Ge2–O1", "group": "OH", "length_ang": 1.85, "bond_order": 0.7, "charge": -0.84, "hydrogen_bonds_accepted": 1}, {"atoms": "Ge2–Ge3", "group": "GeH₃", "length_ang": 2.448, "bond_order": 0.94, "charge": 0.25}, {"atoms": "Ge2–Ge4", "group": "GeH₃", "length_ang": 2.446, "bond_order": 0.94, "charge": 0.27}, {"atoms": "Ge2–O7", "group": "OH", "length_ang": 1.813, "bond_order": 0.78, "charge": -0.9, "hydrogen_bonds_accepted": 0}]}], "barrier": {"at_25_C_kJ_per_mol": {"ωB97M-V": 142.4, "PBE0-D3(BJ)": 145.5, "r²SCAN-D4": 141.9, "LC-ωPBE-D3(BJ)": 160.1, "ωB97M-V in C-PCM": 156.5}, "range_over_the_methods_kJ_per_mol": 18.2, "that_range_as_percent_of_ωB97M-V's_barrier": 13, "by_ωB97M-V_it_runs": "from the separate reactants to held point 1", "its_parts_by_ωB97M-V_kJ_per_mol": {"energy_in_a_vacuum": 153.2, "the_continuum": -55.4, "zero_point_energy": -0.8, "thermal_enthalpy": -0.8, "minus_T_times_entropy": 46.3}, "the_same_rise_by_the_structures'_B3LYP-D4_kJ_per_mol": 148.8}, "rates": [{"celsius": 25, "barrier_by_ωB97M-V_kJ_per_mol": 142.4, "log10_of_the_rate_per_second_in_pure_water": {"ωB97M-V": -12.2, "PBE0-D3(BJ)": -12.7, "r²SCAN-D4": -12.1, "LC-ωPBE-D3(BJ)": -15.2, "ωB97M-V in C-PCM": -14.6}}, {"celsius": 80, "barrier_by_ωB97M-V_kJ_per_mol": 151.5, "log10_of_the_rate_per_second_in_pure_water": {"ωB97M-V": -9.5, "PBE0-D3(BJ)": -10.0, "r²SCAN-D4": -9.5, "LC-ωPBE-D3(BJ)": -12.2, "ωB97M-V in C-PCM": -11.6}}, {"celsius": 160, "barrier_by_ωB97M-V_kJ_per_mol": 164.9, "log10_of_the_rate_per_second_in_pure_water": {"ωB97M-V": -6.9, "PBE0-D3(BJ)": -7.3, "r²SCAN-D4": -6.9, "LC-ωPBE-D3(BJ)": -9.1, "ωB97M-V in C-PCM": -8.6}}], "another_path": {"mechanism": "direct: no adduct of the new group was found to lie on the path", "points": ["the reactants' complex", {"point": "saddle 2", "what": "Between the two ends of its descents, Ge2–O8 forms, Ge2–Ge5 breaks and H24 moves from O8 to O7.", "unstable_mode_per_cm": "28i", "that_mode_mostly_changes": ["Ge2–Ge5"], "free_energy_at_25_C_kJ_per_mol": {"ωB97M-V": 146.3, "PBE0-D3(BJ)": 143.8, "r²SCAN-D4": 138.6, "LC-ωPBE-D3(BJ)": 159.0, "ωB97M-V in C-PCM": 159.0}, "energy_without_thermal_terms_by_ωB97M-V_kJ_per_mol": 98.2, "centre": "Ge2", "centre's_charge": 0.89, "centre's_neighbours": [{"atoms": "Ge2–Ge5", "group": "GeH₃, which leaves", "length_ang": 3.704, "bond_order": 0.07, "charge": -0.41}, {"atoms": "Ge2–O1", "group": "OH", "length_ang": 1.843, "bond_order": 0.69, "charge": -0.85, "hydrogen_bonds_accepted": 1, "angle_from_the_leaving_atom": 66}, {"atoms": "Ge2–Ge3", "group": "GeH₃", "length_ang": 2.444, "bond_order": 0.94, "charge": 0.26, "angle_from_the_leaving_atom": 79}, {"atoms": "Ge2–Ge4", "group": "GeH₃", "length_ang": 2.447, "bond_order": 0.94, "charge": 0.28, "angle_from_the_leaving_atom": 83}, {"atoms": "Ge2–O8", "group": "OH", "length_ang": 1.857, "bond_order": 0.69, "charge": -0.8, "hydrogen_bonds_accepted": 1, "angle_from_the_leaving_atom": 164}], "other_changing_bonds": [{"atoms": "O7–H24", "length_ang": 1.032, "bond_order": 0.64}, {"atoms": "O8–H24", "length_ang": 1.518, "bond_order": 0.19}]}, {"point": "intermediate 2", "what": "an intermediate with the bond broken and a new group on the centre", "molecules": "Ge₃H₈O₂ + GeH₃⁻ + H₃O⁺ + 2 H₂O", "free_energy_at_25_C_kJ_per_mol": {"ωB97M-V": 138.0, "PBE0-D3(BJ)": 133.3, "r²SCAN-D4": 127.1, "LC-ωPBE-D3(BJ)": 152.8, "ωB97M-V in C-PCM": 152.1}, "energy_without_thermal_terms_by_ωB97M-V_kJ_per_mol": 86.3, "centre": "Ge2", "centre's_charge": 0.88, "centre's_neighbours": [{"atoms": "Ge2–Ge5", "group": "GeH₃, which leaves", "length_ang": 4.241, "bond_order": 0, "charge": -0.36}, {"atoms": "Ge2–O1", "group": "OH", "length_ang": 1.838, "bond_order": 0.73, "charge": -0.83, "hydrogen_bonds_accepted": 1, "angle_from_the_leaving_atom": 63}, {"atoms": "Ge2–Ge3", "group": "GeH₃", "length_ang": 2.438, "bond_order": 0.95, "charge": 0.3, "angle_from_the_leaving_atom": 151}, {"atoms": "Ge2–Ge4", "group": "GeH₃", "length_ang": 2.449, "bond_order": 0.94, "charge": 0.28, "angle_from_the_leaving_atom": 84}, {"atoms": "Ge2–O7", "group": "OH", "length_ang": 1.855, "bond_order": 0.7, "charge": -0.8, "hydrogen_bonds_accepted": 1, "angle_from_the_leaving_atom": 58}]}, {"point": "saddle 3", "what": "Between the two ends of its descents, H27 moves from O6 to O9.", "unstable_mode_per_cm": "635i", "that_mode_mostly_changes": ["O6–H27", "O9–H27"], "free_energy_at_25_C_kJ_per_mol": {"ωB97M-V": 133.6, "PBE0-D3(BJ)": 127.9, "r²SCAN-D4": 121.0, "LC-ωPBE-D3(BJ)": 145.5, "ωB97M-V in C-PCM": 143.2}, "energy_without_thermal_terms_by_ωB97M-V_kJ_per_mol": 97.5, "note": "By ωB97M-V, with the thermal terms, it lies under a neighbouring minimum, and so is no barrier from that side.", "centre": "Ge2", "centre's_charge": 0.87, "centre's_neighbours": [{"atoms": "Ge2–Ge5", "group": "GeH₃, which leaves", "length_ang": 4.285, "bond_order": 0, "charge": -0.35}, {"atoms": "Ge2–O1", "group": "OH", "length_ang": 1.835, "bond_order": 0.74, "charge": -0.83, "hydrogen_bonds_accepted": 1, "angle_from_the_leaving_atom": 83}, {"atoms": "Ge2–Ge3", "group": "GeH₃", "length_ang": 2.446, "bond_order": 0.94, "charge": 0.3, "angle_from_the_leaving_atom": 75}, {"atoms": "Ge2–Ge4", "group": "GeH₃", "length_ang": 2.439, "bond_order": 0.95, "charge": 0.31, "angle_from_the_leaving_atom": 149}, {"atoms": "Ge2–O9", "group": "OH₂", "length_ang": 1.879, "bond_order": 0.64, "charge": -0.74, "hydrogen_bonds_accepted": 0, "angle_from_the_leaving_atom": 45}], "other_changing_bonds": [{"atoms": "O6–H27", "length_ang": 1.232, "bond_order": 0.4}, {"atoms": "O9–H27", "length_ang": 1.189, "bond_order": 0.44}], "other_imaginary_modes_counted_as_real_per_cm": ["52i"]}, "intermediate 1", "saddle 1", "the products' complex"], "barrier_at_25_C_kJ_per_mol": {"ωB97M-V": 146.3, "PBE0-D3(BJ)": 143.8, "r²SCAN-D4": 138.6, "LC-ωPBE-D3(BJ)": 159.0, "ωB97M-V in C-PCM": 159.0}}, "net_reaction": {"about": "That bond's reaction with the neutral reagent, between separate molecules in the continuum with no explicit water, each at 1 mol/L but for water, which is pure. Against eight measured equilibria, ωB97M-V's net reactions are 28 kJ/mol (109%) too favourable for the four in which HF replaces a borate's OH, and 6 (47%) off on average for the rest.", "smiles": "O + [OH][Ge]([GeH3])([GeH3])[GeH3] >> [GeH4] + [OH][Ge]([OH])([GeH3])[GeH3]", "free_energy_at_25_C_kJ_per_mol": {"ωB97M-V": -13.0, "PBE0-D3(BJ)": 0.5, "r²SCAN-D4": -11.3, "LC-ωPBE-D3(BJ)": -7.6, "CCSD(T)": -5.7, "ωB97M-V in C-PCM": -12.5}, "energy_without_thermal_terms_by_ωB97M-V_kJ_per_mol": 6.0}, "starts_in_the_search": 8945, "doubts": ["Some of these results are doubtful; see the notes after them."], "series": ["Ge–GeH₃, with OH or GeH₃ on the centre, in which what changes is the number of GeH₃ groups on the centre", "Ge(OH)–GeH₃, with SiH₃ or GeH₃ on the centre, in which what changes is the number of GeH₃ groups on the centre", "M(OH) with three M′H₃ groups, one of which leaves, in which what changes is the elements M and M′", "Ge(GeH₃)₂(OH)–GeH₃ with each etchant"], "structures_ang": {"the separate cluster": ["O 1.808 0.984 -0.810", "Ge 0.306 0.133 -0.140", "Ge 0.783 -2.222 -0.567", "Ge 0.159 0.662 2.246", "Ge -1.631 0.958 -1.389", "H 1.740 1.945 -0.694", "H 2.061 -2.662 0.175", "H -0.398 -3.080 -0.070", "H 0.976 -2.472 -2.077", "H 1.419 0.174 2.992", "H 0.029 2.186 2.452", "H -1.077 -0.023 2.864", "H -1.779 2.484 -1.209", "H -2.918 0.277 -0.878", "H -1.479 0.656 -2.895"], "the reactants' complex": ["O -0.778 0.121 -1.245", "Ge 0.472 -1.170 -0.804", "Ge 2.321 -0.908 -2.382", "Ge -0.799 -3.240 -1.025", "Ge 1.205 -0.760 1.497", "O -2.788 0.077 0.534", "O 0.551 2.510 -1.164", "O -1.663 1.537 2.545", "O 0.024 3.342 1.377", "H -0.346 1.012 -1.237", "H 2.942 0.497 -2.228", "H 1.833 -1.071 -3.836", "H 3.415 -1.960 -2.105", "H -1.275 -3.442 -2.478", "H -2.035 -3.189 -0.103", "H 0.076 -4.441 -0.617", "H 0.067 -1.021 2.507", "H 2.378 -1.703 1.838", "H 1.685 0.696 1.665", "H -2.881 -0.859 0.767", "H -0.435 4.196 1.396", "H 1.484 2.248 -1.193", "H 0.399 2.832 -0.238", "H -2.063 0.094 -0.151", "H -2.085 0.978 1.842", "H -0.605 2.701 1.799", "H -1.100 0.921 3.039"], "held point 1": ["O 2.135 1.626 0.004", "Ge 0.670 0.659 -0.522", "Ge 1.125 -0.481 -2.638", "Ge -1.203 2.060 0.192", "Ge -2.600 -1.217 -1.849", "O 0.331 0.199 3.117", "O 0.819 -0.741 0.791", "O -0.311 -3.003 0.360", "O 2.018 2.260 2.668", "H 2.973 1.241 -0.301", "H 0.347 0.235 -3.750", "H 0.705 -1.951 -2.521", "H 2.643 -0.374 -2.889", "H -0.613 3.243 0.986", "H -2.131 1.228 1.088", "H -1.949 2.572 -1.048", "H -2.350 -2.714 -1.282", "H -4.192 -1.337 -1.656", "H -2.638 -1.731 -3.370", "H 0.897 1.017 3.052", "H -0.584 0.521 3.152", "H 0.361 -1.638 0.597", "H 0.583 -0.429 1.744", "H -1.058 -2.871 -0.268", "H 0.289 -3.618 -0.091", "H 1.620 3.142 2.738", "H 2.115 2.100 1.697"], "intermediate 1": ["O -0.427 1.485 -0.556", "Ge 0.742 0.810 0.652", "Ge 0.389 2.054 2.722", "Ge 2.907 0.274 -0.357", "Ge 0.521 -2.915 -1.360", "O -2.454 -0.794 1.791", "O -0.156 0.402 -3.036", "O -3.010 1.356 0.267", "O 0.004 -0.916 1.054", "H -2.082 1.471 -0.063", "H -1.120 2.100 3.012", "H 0.945 3.474 2.530", "H 1.139 1.333 3.853", "H 3.564 -0.837 0.476", "H 2.697 -0.180 -1.808", "H 3.765 1.551 -0.313", "H 1.988 -3.442 -1.673", "H -0.235 -4.282 -1.664", "H 0.275 -2.282 -2.810", "H 0.011 -0.556 -2.925", "H -0.985 -0.914 1.343", "H -0.308 1.098 -1.464", "H 0.644 0.737 -3.470", "H -2.771 -0.011 1.262", "H -3.201 2.160 0.774", "H 0.136 -1.630 0.283", "H -2.979 -1.548 1.481"], "the products' complex": ["O -2.235 0.993 0.854", "Ge -0.932 0.674 -0.419", "Ge 1.098 1.485 0.683", "Ge -1.707 1.619 -2.538", "Ge 2.057 -0.743 -2.835", "O 0.936 -2.394 0.901", "O -0.934 -1.124 -0.650", "O -1.881 -0.233 3.248", "O 0.692 -1.137 3.315", "H -3.131 0.895 0.494", "H 2.213 0.429 0.628", "H 1.570 2.763 -0.036", "H 0.776 1.822 2.152", "H -0.967 2.940 -2.815", "H -3.221 1.895 -2.452", "H -1.431 0.628 -3.683", "H 3.232 -0.549 -3.811", "H 0.954 -1.569 -3.518", "H 1.495 0.632 -2.436", "H 1.766 -2.103 0.492", "H -0.237 -0.789 3.302", "H -0.280 -1.582 -0.065", "H 2.554 -1.477 -1.579", "H 0.907 -1.935 1.779", "H -2.491 -0.985 3.289", "H 1.251 -0.345 3.332", "H -2.053 0.190 2.367"], "intermediate 2": ["O -1.038 -1.257 0.042", "Ge -0.484 -0.330 -1.446", "Ge -2.468 0.871 -2.198", "Ge 0.885 -1.798 -2.850", "Ge 2.461 -1.162 1.490", "O -0.301 2.107 1.351", "O 0.624 0.991 -0.762", "O -2.192 0.441 1.787", "O 1.491 1.607 3.124", "H -0.278 -1.704 0.469", "H -3.588 -0.144 -2.480", "H -2.127 1.645 -3.483", "H -2.905 1.849 -1.093", "H 1.260 -3.056 -2.050", "H 2.152 -1.038 -3.279", "H 0.070 -2.194 -4.095", "H 3.598 -2.281 1.389", "H 1.267 -2.186 1.147", "H 2.633 -0.697 -0.043", "H -1.111 1.507 1.567", "H 0.395 1.940 2.089", "H 1.481 0.592 -0.505", "H 0.093 1.706 0.486", "H -1.846 -0.258 1.167", "H -3.044 0.718 1.414", "H 1.868 0.748 2.778", "H 1.104 1.381 3.986"]}, "notes_on_the_results": {"doubts": ["For saddle 2: the surface is so flat that the vibrations don't confirm it as a saddle.", "The highest point of the climb is held point 1, and no saddle, so the barrier is only a rough one."]}, "run_times": ["search by a learned potential (OrbMol-v2) plus a model of solvation (27 atoms): 921 s on 32 vCPUs (AMD EPYC).", "convergence of saddles, with the descents to their ends, by B3LYP-D4 in C-PCM water, in PySCF, 7 runs (27 atoms): 658 to 1,299 s each on 16 vCPUs (AMD EPYC, Intel Xeon).", "relaxation of the lowest candidates by B3LYP-D4 in C-PCM water, in PySCF, 4 runs (27 atoms): 477 to 677 s each on 16 vCPUs (AMD EPYC, Intel Xeon).", "vibrations by B3LYP-D4 in C-PCM water, in PySCF, 8 runs (27 atoms): 626 to 839 s each on 32 vCPUs (AMD EPYC, Intel Xeon).", "search by a learned potential (OrbMol-v2) plus a model of solvation, 3 runs (12 to 15 atoms): 31 to 287 s each on 16 vCPUs (AMD EPYC, Intel Xeon).", "relaxation of the lowest candidates by B3LYP-D4 in C-PCM water, in PySCF (15 atoms): 80 s on 8 vCPUs (AMD EPYC).", "vibrations by B3LYP-D4 in C-PCM water, in PySCF, 2 runs (13 to 15 atoms): 180 to 257 s each on 16 vCPUs (AMD EPYC, Intel Xeon).", "relaxation of the lowest candidates by B3LYP-D4 in C-PCM water, in PySCF, 4 runs (3 to 13 atoms): 17 to 264 s each on 4 vCPUs (AMD EPYC).", "vibrations by B3LYP-D4 in C-PCM water, in PySCF, 3 runs (3 to 12 atoms): 7 to 235 s each on 4 vCPUs (AMD EPYC, Intel Xeon).", "search by a learned potential (OrbMol-v2) plus a model of solvation, 2 runs (3 to 5 atoms): 10 to 15 s each on 4 vCPUs (AMD EPYC).", "def2-TZVPD single points in PySCF, in four functionals in SMD water, and in ωB97M-V also in C-PCM and a vacuum, 8 runs (27 atoms): 532 to 960 s each on 8 vCPUs (AMD EPYC, Intel Xeon).", "def2-TZVPD single points in PySCF, in four functionals in SMD water, and in ωB97M-V also in C-PCM and a vacuum, 5 runs (3 to 15 atoms): 18 to 275 s each on 4 vCPUs (AMD EPYC)."]}